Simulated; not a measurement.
{"formula": "Pd6Au5In", "space_group": "Immm", "property": "orbital make-up of the electronic states", "method": {"name": "r²SCAN, with Löwdin's projections of the states", "program": "our DFT code", "known_error": "In our tests on 61 crystals, our DFT code and VASP agreed within 0.05 eV on a centre and 1 point on a share nine times in ten, but another choice of orbitals often changes a share by 10 to 60% of itself, and typically moves a centre by 0.1 eV, or by 0.3 for an early metal's d and 0.7 for a metal's p."}, "notes": ["Our DFT code projects the states on free atoms' orbitals, made orthogonal by Löwdin's method, and our own script averages over energy, so counts and shares are approximate.", "A shell's centre is the mean energy of the middle 80% of its filled states, over all its element's atoms, and its marks are the means around their 10% and 90% points. Its count includes its share of the bonds, so a formally empty shell has one too.", "Energies are from the Fermi level, and states are counted down to −12 eV, or −17 for In 5s and In 5p. A shell may have gaps between its marks, so its centre is a mean and needn't be a level. Weight in a distant band can pull a mark far out, and the centre too.", "Densities of states are of both spins, and are converged to about 5%, except beside narrow peaks and in dips. Those at the Fermi level are averaged over about 0.1 eV, so beside a steep edge they take in its tail.", "The rest of the states lies in shells that aren't named, such as most elements' outer s, or in no orbital, as between the atoms. Most metals' empty p shells aren't projected on, so their neighbours' counts and shares take in part of that weight.", "These states are calculated without spin–orbit coupling, which would split Au 5d and In 5p."], "structure": {"cell": {"a": 4.249, "b": 7.279, "c": 12.693}, "sites": [["Pd", "4g", 0, 0.2555, 0], ["Pd", "8l", 0, 0.2471, 0.3349], ["Au", "2b", 0, 0.5, 0.5], ["Au", "4i", 0, 0, 0.1654], ["Au", "4j", 0.5, 0, 0.3295], ["In", "2c", 0.5, 0.5, 0]], "relaxed_in": "r²SCAN", "starting_structure": "a calculated one from the Alexandria database"}, "values": {"filled_shells": {"Pd 4d": {"electrons_per_atom": 9.4, "centre_eV": -2.21, "lower_mark_eV": -4.8, "upper_mark_eV": -0.7}, "Au 5d": {"electrons_per_atom": 9.7, "centre_eV": -3.91, "lower_mark_eV": -5.4, "upper_mark_eV": -1.4}, "In 5s": {"electrons_per_atom": 1.1, "centre_eV": -6.26, "lower_mark_eV": -8.1, "upper_mark_eV": -1.6}, "In 5p": {"electrons_per_atom": 2.0, "centre_eV": -3.88, "lower_mark_eV": -6.3, "upper_mark_eV": -1.1}}, "states_at_the_fermi_level_per_eV_per_atom": 0.28, "mean_states_per_eV_per_atom_in_ranges_from_the_fermi_level": {"−1.5 to 0 eV": 1.49, "−0.3 to 0 eV": 0.39, "0 to 0.3 eV": 0.25, "0 to 1.5 eV": 0.26}, "shares_at_the_fermi_level_percent": {"Pd 4d": 43, "Au 5d": 17, "In 5p": 7, "In 5s": 3, "the rest": 30}, "states_at_the_fermi_level_per_eV_per_atom_of_its_element": {"Pd 4d": 0.24, "Au 5d": 0.12, "In 5s": 0.11, "In 5p": 0.25}}, "ground_state": {"method": "r²SCAN", "program": "our DFT code", "energy_above_hull_meV_per_atom": 1, "magnetic_order": "none"}, "notes_on_the_results": {"notes": ["Within 1.5 eV of the Fermi level the density of states, per eV and atom and averaged over about 0.1 eV, is highest (2.51) at −1.45 eV. It stays above half of that from −2.73 to −0.43 eV, which reaches beyond those 1.5 eV. Within 1.5 eV of the Fermi level it is lowest (0.23) at +0.50 eV."]}, "run_times": {"this_property": ["Our DFT code, r²SCAN single point with density of states (12 atoms, 9×9×9 k-mesh, 16×16×16 k-mesh for the density of states): 87 s on 16 vCPUs (AMD EPYC)."]}}